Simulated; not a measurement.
{"material": "Ba(110) on Mo₂C(110) (ζ-Fe₂N structure)", "family": "metal films on conducting carbides and nitrides", "design": {"metal": "Ba(110)", "substrate": "Mo2C(110)"}, "interface": "Ba(110) on Mo₂C(110) (ζ-Fe₂N structure)", "metal_structure": "bcc", "model": "A clean film on a clean face, at 0 K. It is strained to a common cell with at least six of its atoms to a layer, and never to a smaller one or a multiple of that, even where the two lattices match, so it usually meets the face at many different sites. The work of adhesion is the work to part them, or twice the metal's surface energy if that is less. The contact angle follows from it by the Young–Dupré equation.", "method": "r²SCAN+rVV10 with PAW at 450 eV, in the DFT code. The learned potential PET-MAD searched for the face's reconstruction and the film's placing, and DFT relaxed the lowest that it found, with the ceramic's lower half held and the film's outer layers rigid. There is no dipole correction. Each material's crystal and surface energy, and an insulator's band edges, were calculated once beforehand, and aren't among this design's timed runs.", "check_against_measurements": {"summary": "The work of adhesion was compared with published wetting, mostly read at second hand (Samsonov 1980, Xiao 1996, Nicholas 1998, Frage 2002, and others). Nearly all is of liquid drops, whose works were divided by 0.78, the median ratio of the liquids' measured tensions to the calculated surface energies. Only six pairs on these crystals were scored, too few for a verdict. Changes between Ag, Cu, Co and Ni on TiN were 0.89 J/m² off, against 1.68 for predicting none. The one change of substrate was 2.7 J/m² off, against a single doubtful angle for Co on ZrN, so the least change is supported only for a change of metal. On TiN and TiC, Ag, Cu, Co and Sn came out 0.5 to 1.2 J/m² too high. Pairs that reacted in the laboratory or were disputed were left out, though some are allowed here, such as Co on TiC. The angle was not scored, and the height is unchecked. Those six are all on the rock salt structure. Two that were found later, Cu on Mo₂C and Ag on Ti₂SnC, were missed by 0.1 and 0.2 J/m². The second was calculated to wet fully, so its value is just twice silver's surface energy. The other structures are unchecked, as are films of Sb, Bi and compounds.", "properties": {"work of adhesion": {"bar": "missed, with an error in a change of 1.30 J/m² where at most 0.45 was allowed, on 4 independent changes where 8 were needed", "least_change_taken_as_resolved": "1.5 J/m²"}}}, "warnings": ["To fit the cell, the film is strained by over 7% in one direction, far more than a thick film would hold. The work to part is that strained film's, while the metal's surface energy, which sets the contact angle and caps the work of adhesion, is the unstrained one."], "caution": "Some of these results are doubtful; see the notes after them.", "work_of_adhesion_J_per_m2": 0.8, "work_to_part_J_per_m2": 2.17, "work_to_part_before_sides_relax_J_per_m2": 2.38, "work_to_part_by_PET_MAD_J_per_m2": 1.86, "given_back_as_sides_relax_J_per_m2": {"film": 0.14, "ceramic": 0.07}, "contact_angle_degrees": 0, "metal_surface_energy_J_per_m2": 0.4, "ceramic_surface_energy_mean_of_both_faces_J_per_m2": 3.33, "first_layer_above_highest_ceramic_atom_angstrom": 2.17, "first_layer_to_nearest_ceramic_atom": {"Ba–Mo": {"least_angstrom": 3.19, "mean_angstrom": 3.35, "film_atoms": 7, "film_atoms_near_the_least": 7, "near_means_within_angstrom": 0.35}, "Ba–C": {"least_angstrom": 2.86, "mean_angstrom": 3.09, "film_atoms": 7, "film_atoms_near_the_least": 6, "near_means_within_angstrom": 0.35}}, "in_the_top_angstrom_of_a_cell_of_the_bare_face": "4 Mo and 2 C", "area_angstrom2": 119.5, "film_principal_strains": [0.06, -0.0921], "angle_as_laid_between_film_shortest_in_plane_bond_and_face_shortest_repeat_degrees": 47.9, "k_mesh": [5, 1, 1], "crystals": ["Mo₂C is indexed in Pbcn, with a = 4.718 Å, b = 6.040 Å, c = 5.197 Å, as DFT relaxed it. It started from the Materials Project's entry mp-1552, which PET-MAD relaxed first."], "structure_relaxed_by_PET_MAD": {"cell_angstrom": [[0.0, 5.197, 0.0], [-22.993, 0.0, 0.0], [0.0, 0.0, 33.721]], "elements": ["Mo", "Mo", "Mo", "Mo", "Mo", "Mo", "Mo", "Mo", "Mo", "Mo", "Mo", "Mo", "C", "C", "C", "C", "C", "C", "C", "C", "C", "C", "C", "C", "Mo", "Mo", "Mo", "Mo", "Mo", "Mo", "Mo", "Mo", "Mo", "Mo", "Mo", "Mo", "Mo", "Mo", "Mo", "Mo", "Mo", "Mo", "Mo", "Mo", "Mo", "Mo", "Mo", "Mo", "C", "C", "C", "C", "C", "C", "C", "C", "C", "C", "C", "C", "Mo", "Mo", "Mo", "Mo", "Mo", "Mo", "Mo", "Mo", "Mo", "Mo", "Mo", "Mo", "Mo", "Mo", "Mo", "Mo", "Mo", "Mo", "Mo", "Mo", "Mo", "Mo", "Mo", "Mo", "C", "C", "C", "C", "C", "C", "C", "C", "C", "C", "C", "C", "Mo", "Mo", "Mo", "Mo", "Mo", "Mo", "Mo", "Mo", "Mo", "Mo", "Mo", "Mo", "Ba", "Ba", "Ba", "Ba", "Ba", "Ba", "Ba", "Ba", "Ba", "Ba", "Ba", "Ba", "Ba", "Ba", "Ba", "Ba", "Ba", "Ba", "Ba", "Ba", "Ba", "Ba", "Ba", "Ba", "Ba", "Ba", "Ba", "Ba"], "positions_angstrom": [[-3.366, 2.209, 5.5], [-11.03, 2.209, 5.5], [-18.694, 2.209, 5.5], [-7.199, 0.388, 5.5], [-14.864, 0.388, 5.5], [-22.528, 0.388, 5.5], [-0.824, 3.112, 6.356], [-8.489, 3.112, 6.356], [-16.153, 3.112, 6.356], [-4.656, 4.683, 6.356], [-12.32, 4.683, 6.356], [-19.985, 4.683, 6.356], [-2.696, 4.009, 5.951], [-10.36, 4.009, 5.951], [-18.025, 4.009, 5.951], [-6.528, 3.788, 5.952], [-14.193, 3.788, 5.952], [-21.857, 3.788, 5.952], [-0.053, 1.306, 7.166], [-7.717, 1.306, 7.166], [-15.382, 1.306, 7.166], [-3.885, 1.293, 7.166], [-11.549, 1.293, 7.166], [-19.214, 1.293, 7.166], [-1.97, 0.374, 7.127], [-9.634, 0.374, 7.127], [-17.299, 0.374, 7.127], [-5.802, 2.224, 7.127], [-13.467, 2.224, 7.127], [-21.131, 2.224, 7.127], [-6.932, 4.766, 8.102], [-14.597, 4.766, 8.102], [-22.261, 4.766, 8.102], [-3.101, 3.03, 8.102], [-10.766, 3.03, 8.102], [-18.43, 3.03, 8.102], [-0.57, 2.206, 8.992], [-8.235, 2.206, 8.992], [-15.899, 2.206, 8.992], [-4.404, 0.393, 8.992], [-12.068, 0.393, 8.992], [-19.732, 0.393, 8.992], [-5.556, 3.013, 9.909], [-13.221, 3.013, 9.909], [-20.885, 3.013, 9.909], [-1.724, 4.783, 9.909], [-9.388, 4.783, 9.909], [-17.053, 4.783, 9.909], [-7.485, 3.898, 9.95], [-15.149, 3.898, 9.95], [-22.814, 3.898, 9.95], [-3.652, 3.898, 9.95], [-11.317, 3.898, 9.95], [-18.981, 3.898, 9.95], [-4.815, 1.297, 10.845], [-12.48, 1.285, 10.845], [-20.146, 1.29, 10.868], [-0.98, 1.31, 10.85], [-8.652, 1.303, 10.85], [-16.318, 1.298, 10.852], [-6.744, 0.413, 10.889], [-14.406, 0.406, 10.891], [-22.069, 0.407, 10.91], [-2.907, 2.194, 10.894], [-10.578, 2.189, 10.896], [-18.245, 2.189, 10.903], [-4.07, 4.807, 11.809], [-11.735, 4.787, 11.818], [-19.395, 4.785, 11.84], [-0.231, 3.006, 11.824], [-7.9, 2.998, 11.805], [-15.56, 2.986, 11.799], [-5.294, 2.17, 12.703], [-12.94, 2.138, 12.713], [-20.62, 2.174, 12.733], [-1.468, 0.469, 12.72], [-9.152, 0.437, 12.705], [-16.802, 0.407, 12.703], [-6.455, 4.842, 13.647], [-14.109, 4.789, 13.669], [-21.778, 4.823, 13.72], [-2.638, 3.016, 13.668], [-10.283, 2.979, 13.691], [-17.935, 2.957, 13.736], [-4.554, 3.912, 13.68], [-12.2, 3.873, 13.696], [-19.867, 3.899, 13.731], [-0.718, 3.932, 13.67], [-8.382, 3.899, 13.648], [-16.038, 3.875, 13.652], [-1.899, 1.464, 14.761], [-9.551, 1.395, 14.749], [-17.178, 1.324, 14.718], [-5.712, 1.209, 14.735], [-13.362, 1.16, 14.734], [-21.057, 1.233, 14.754], [-22.935, 2.167, 14.481], [-7.593, 2.139, 14.478], [-15.223, 2.107, 14.445], [-3.761, 0.491, 14.482], [-11.402, 0.437, 14.512], [-19.099, 0.474, 14.563], [-1.265, 4.887, 15.339], [-8.756, 4.88, 15.332], [-16.436, 4.814, 15.369], [-5.126, 2.992, 15.34], [-12.745, 2.921, 15.358], [-20.258, 2.915, 15.418], [-22.118, 5.779, 17.374], [-18.948, 9.941, 17.914], [-16.532, 7.424, 17.442], [-29.199, 5.485, 17.43], [-25.619, 7.881, 17.349], [-36.419, 5.279, 17.452], [-32.948, 7.744, 17.35], [-22.626, 8.827, 21.127], [-19.359, 6.774, 21.335], [-16.092, 4.55, 21.29], [-29.247, 8.101, 21.173], [-25.939, 5.815, 21.145], [-35.846, 7.501, 21.206], [-32.562, 5.204, 21.17], [-22.664, 6.317, 24.679], [-19.379, 9.287, 24.679], [-16.094, 7.06, 24.679], [-29.233, 5.575, 24.679], [-25.949, 8.545, 24.679], [-35.803, 4.832, 24.679], [-32.518, 7.802, 24.679], [-22.664, 8.916, 28.221], [-19.379, 6.688, 28.221], [-16.094, 4.461, 28.221], [-29.233, 8.174, 28.221], [-25.949, 5.946, 28.221], [-35.803, 7.431, 28.221], [-32.518, 5.204, 28.221]]}, "structure_relaxed_by_DFT": {"cell_angstrom": [[0.0, 5.197, 0.0], [-22.993, 0.0, 0.0], [0.0, 0.0, 33.721]], "elements": ["Mo", "Mo", "Mo", "Mo", "Mo", "Mo", "Mo", "Mo", "Mo", "Mo", "Mo", "Mo", "C", "C", "C", "C", "C", "C", "C", "C", "C", "C", "C", "C", "Mo", "Mo", "Mo", "Mo", "Mo", "Mo", "Mo", "Mo", "Mo", "Mo", "Mo", "Mo", "Mo", "Mo", "Mo", "Mo", "Mo", "Mo", "Mo", "Mo", "Mo", "Mo", "Mo", "Mo", "C", "C", "C", "C", "C", "C", "C", "C", "C", "C", "C", "C", "Mo", "Mo", "Mo", "Mo", "Mo", "Mo", "Mo", "Mo", "Mo", "Mo", "Mo", "Mo", "Mo", "Mo", "Mo", "Mo", "Mo", "Mo", "Mo", "Mo", "Mo", "Mo", "Mo", "Mo", "C", "C", "C", "C", "C", "C", "C", "C", "C", "C", "C", "C", "Mo", "Mo", "Mo", "Mo", "Mo", "Mo", "Mo", "Mo", "Mo", "Mo", "Mo", "Mo", "Ba", "Ba", "Ba", "Ba", "Ba", "Ba", "Ba", "Ba", "Ba", "Ba", "Ba", "Ba", "Ba", "Ba", "Ba", "Ba", "Ba", "Ba", "Ba", "Ba", "Ba", "Ba", "Ba", "Ba", "Ba", "Ba", "Ba", "Ba"], "positions_angstrom": [[-3.366, 2.209, 5.5], [-11.03, 2.209, 5.5], [-18.694, 2.209, 5.5], [-7.199, 0.388, 5.5], [-14.864, 0.388, 5.5], [-22.528, 0.388, 5.5], [-0.824, 3.112, 6.356], [-8.489, 3.112, 6.356], [-16.153, 3.112, 6.356], [-4.656, 4.683, 6.356], [-12.32, 4.683, 6.356], [-19.985, 4.683, 6.356], [-2.696, 4.009, 5.951], [-10.36, 4.009, 5.951], [-18.025, 4.009, 5.951], [-6.528, 3.788, 5.952], [-14.193, 3.788, 5.952], [-21.857, 3.788, 5.952], [-0.053, 1.306, 7.166], [-7.717, 1.306, 7.166], [-15.382, 1.306, 7.166], [-3.885, 1.293, 7.166], [-11.549, 1.293, 7.166], [-19.214, 1.293, 7.166], [-1.97, 0.374, 7.127], [-9.634, 0.374, 7.127], [-17.299, 0.374, 7.127], [-5.802, 2.224, 7.127], [-13.467, 2.224, 7.127], [-21.131, 2.224, 7.127], [-6.932, 4.766, 8.102], [-14.597, 4.766, 8.102], [-22.261, 4.766, 8.102], [-3.101, 3.03, 8.102], [-10.766, 3.03, 8.102], [-18.43, 3.03, 8.102], [-0.57, 2.206, 8.992], [-8.235, 2.206, 8.992], [-15.899, 2.206, 8.992], [-4.404, 0.393, 8.992], [-12.068, 0.393, 8.992], [-19.732, 0.393, 8.992], [-5.556, 3.013, 9.909], [-13.221, 3.013, 9.909], [-20.885, 3.013, 9.909], [-1.724, 4.783, 9.909], [-9.388, 4.783, 9.909], [-17.053, 4.783, 9.909], [-7.485, 3.898, 9.95], [-15.149, 3.898, 9.95], [-22.814, 3.898, 9.95], [-3.652, 3.898, 9.95], [-11.317, 3.898, 9.95], [-18.981, 3.898, 9.95], [-4.809, 1.295, 10.864], [-12.474, 1.287, 10.864], [-20.137, 1.291, 10.886], [-0.972, 1.31, 10.864], [-8.641, 1.308, 10.866], [-16.309, 1.303, 10.87], [-6.743, 0.423, 10.865], [-14.411, 0.417, 10.872], [-22.07, 0.422, 10.876], [-2.912, 2.178, 10.865], [-10.574, 2.174, 10.863], [-18.243, 2.18, 10.874], [-4.063, 4.798, 11.806], [-11.72, 4.787, 11.804], [-19.388, 4.79, 11.831], [-0.228, 3.003, 11.816], [-7.891, 3.005, 11.806], [-15.555, 2.997, 11.805], [-5.38, 2.17, 12.696], [-13.032, 2.152, 12.695], [-20.691, 2.194, 12.721], [-1.541, 0.45, 12.704], [-9.197, 0.435, 12.7], [-16.864, 0.412, 12.701], [-6.514, 4.821, 13.658], [-14.157, 4.788, 13.659], [-21.847, 4.83, 13.697], [-2.689, 2.987, 13.661], [-10.329, 2.975, 13.645], [-17.996, 2.97, 13.704], [-4.601, 3.915, 13.636], [-12.239, 3.894, 13.634], [-19.913, 3.928, 13.68], [-0.768, 3.908, 13.641], [-8.42, 3.891, 13.644], [-16.074, 3.873, 13.64], [-1.952, 1.391, 14.777], [-9.615, 1.38, 14.762], [-17.261, 1.338, 14.754], [-5.793, 1.229, 14.756], [-13.435, 1.181, 14.766], [-21.116, 1.263, 14.775], [-23.002, 2.139, 14.491], [-7.66, 2.119, 14.511], [-15.283, 2.088, 14.49], [-3.832, 0.495, 14.494], [-11.474, 0.469, 14.506], [-19.17, 0.502, 14.573], [-1.327, 4.798, 15.351], [-8.889, 4.823, 15.344], [-16.512, 4.796, 15.352], [-5.086, 2.99, 15.339], [-12.69, 2.934, 15.324], [-20.335, 2.993, 15.384], [-22.066, 5.776, 17.382], [-18.913, 9.935, 18.102], [-16.703, 7.401, 17.485], [-29.167, 5.435, 17.464], [-25.582, 7.653, 17.479], [-36.483, 5.274, 17.481], [-32.876, 7.601, 17.473], [-22.588, 8.773, 21.043], [-19.314, 6.732, 21.416], [-16.006, 4.506, 21.206], [-29.172, 8.058, 21.131], [-25.898, 5.725, 21.236], [-35.759, 7.448, 21.169], [-32.479, 5.13, 21.142], [-22.664, 6.307, 24.718], [-19.379, 9.277, 24.718], [-16.094, 7.05, 24.718], [-29.234, 5.565, 24.718], [-25.949, 8.535, 24.718], [-35.803, 4.822, 24.718], [-32.518, 7.792, 24.718], [-22.664, 8.906, 28.259], [-19.379, 6.678, 28.259], [-16.094, 4.451, 28.259], [-29.234, 8.164, 28.259], [-25.949, 5.936, 28.259], [-35.803, 7.421, 28.259], [-32.518, 5.194, 28.259]]}, "work_of_adhesion_is_capped": "The calculated work to part is larger than the metal's own work of cohesion, so the work of adhesion is the latter. The work to part is the interface's, and a margin of under about 0.1 J/m² doesn't settle which would break first.", "notes_on_the_results": {"warnings": ["The first layer's atoms have moved sideways against one another by 0.7 Å in rms, so that layer has turned or rearranged under the rest of the film, and the results are for that structure. In PET-MAD this placing takes 1.86 J/m² to part, against a median of 1.86 for all 16."]}, "run_times": ["search of a film's placings with PET-MAD (136 atoms): 96 s on 16 vCPUs (AMD EPYC).", "r²SCAN+rVV10 relaxation of a slab, 5 runs (28 to 136 atoms): 53 to 617 s each on 16 vCPUs (AMD EPYC, Intel Xeon)."]}